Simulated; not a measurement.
{"formula": "Sc2ZrNiAu2Al3", "space_group": "Amm2", "property": "Bader charges", "method": {"name": "r²SCAN, with Bader's analysis of the density", "program": "our DFT code", "known_error": "In our tests on over 100 crystals, our DFT code's and VASP's mean charges of an element differed by 0.01 e in the median, and by about 0.3 e at most, in perchlorates, where our DFT code's match a calculation with all the electrons."}, "notes": ["Sites are numbered by element in the order of the structure's list, and are given only where an element's atoms differ by 0.05 e or more.", "A Bader charge is not an oxidation state: in a salt it's usually smaller, and in an alloy it also counts how the atoms share the space.", "Our own script averages the atoms' charges, and gives any maximum of the density on a bond between two like atoms of a non-metal or metalloid to those atoms.", "Electrons between the atoms, as in an electride, count as an atom's unless the density has a maximum there.", "The values leave out spin–orbit coupling."], "caution": "The crystal's structure or ground state is in some doubt; see the notes after the results.", "values": {"mean_charges_e": {"Sc": 1.62, "Zr": 1.6, "Ni": -3.14, "Au": -2.64, "Al": 1.19}, "charges_of_unlike_sites_e": {"Al1": 1.12, "Al2": 1.23}, "mean_basin_volumes_Å3": {"Sc": 11.1, "Zr": 14.8, "Ni": 26.6, "Au": 31.1, "Al": 10.8}}, "structure": {"cell": {"a": 3.89, "b": 11.954, "c": 6.804}, "sites": [["Sc", "4d", 0, 0.1987, 0], ["Zr", "2a", 0, 0, 0.4019], ["Ni", "2a", 0, 0, 0.7998], ["Au", "4e", 0.5, 0.1687, 0.3017], ["Al", "2b", 0.5, 0, 0.0368], ["Al", "4e", 0.5, 0.116, 0.685]], "relaxed_in": "r²SCAN", "starting_structure": "a calculated one from the Open Quantum Materials Database"}, "ground_state": {"method": "r²SCAN", "program": "our DFT code", "energy_above_hull_meV_per_atom": 8, "magnetic_order": "none"}, "notes_on_the_results": {"notes": ["The remaining notes are on the crystal's structure and ground state.", "Started from a learned potential's guess instead, DFT relaxes the crystal into another form, with space group Amm2 and 17.51 Å³ per atom, which is 4 meV per atom lower."]}, "run_times": {"this_property": ["Our DFT code, r²SCAN single point with Bader charges (9 atoms, 540 k-points): 43 s on 4 vCPUs (AMD EPYC)."]}}